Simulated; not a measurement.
{"material": "amorphous SiO₂/largely crystalline HfO₂ with an oxide layer of 75% Li and 25% Sc", "family": "dipole layers between amorphous silica and largely crystalline hafnia", "design": {"dopant": "Li", "codopant": "Sc", "share": 25}, "added_cations_1e14_per_cm2": {"Li": 5.44, "Sc": 1.81}, "method": "Learned potentials made this structure. NEP89 quenched the two films, and PET-MAD relaxed them, and then, with every mass set to 25 u, melted the middle of the stack at 5000 K, held it at 3200 K for 4.5 ps, cooled it to 1400 K in 9 ps and then to 100 K, and relaxed it. r²SCAN at 500 eV (PAW, Γ point, dipole correction) then relaxed it for up to 12 steps, towards 0.12 eV/Å. Atoms tagged 0 stayed where the potentials put them, and those tagged 2 moved as one body. The undoped stacks' and crystalline oxides' values were calculated beforehand in the DFT code, with the same PAW files. A threshold shift is the vacuum step of a blank, which is the same stack with a layer of HfO₂, less this stack's.", "check_against_measurements": "This method missed its check: for six elements, differences between mean shifts were 0.32 V off, where 0.25 was allowed and predicting no change gives 0.44. That supports a large change's direction, and not its size. The other quantities are unchecked. No measured shift was compared for Li. Measured with Sc alone, in other stacks: −0.05 V for a whole film of its oxide, with fixed charge taken out (Adachi et al., ECS Transactions 11(4), 157, 2007).", "limits": "There is no silicon channel, gate metal or fixed charge, and the layer was put at the interface by hand. The potentials have no explicit long-range electrostatics. PET-MAD's energies favour large dipoles more than r²SCAN's do, so it probably exaggerates differences between layers. The slab's free faces can set its gap. The melt's height is fixed by an assumed volume for each oxide, which the added thickness mostly repeats.", "note": "This is one small glass. Its step scatters from glass to glass by 0.6 to 1.2 V, depending on the layer, so only the mean of many is a prediction. A state's shares are as the DFT code divides it among the atoms, and another division would give other shares.", "zero_of_the_shifts": "The blank only adds HfO₂ to HfO₂, which should shift nothing, yet its vacuum step lies 0.26 ± 0.05 V from that of the stack with no layer, for an unknown cause. So the zero of these shifts is unsure by about that much, and those from the blank were mostly more negative than the measured ones.", "threshold_shift_of_all_cells_V": {"mean": -0.676, "standard_error": 0.066, "cells": 127, "mean_from_the_stack_with_no_layer": -0.414}, "r2SCAN": {"vacuum_step_hafnia_less_silica_eV": 0.144, "slab_gap_eV": 3.489, "highest_filled_state_shares": {"O": 0.94, "Si": 0.0, "Hf": 0.03, "Li": 0.01, "Sc": 0.01}, "lowest_empty_state_shares": {"O": 0.59, "Si": 0.4, "Hf": 0.0, "Li": 0.01, "Sc": 0.0}, "threshold_shift_V": -1.315, "largest_force_left_eV_per_angstrom": 0.116, "dopants": {"Li": {"effective_coordination_number": 3.05, "oxygen_bond_angstrom": 1.93, "share_of_its_oxygens_on_Si": 0.39, "share_of_its_oxygens_on_Hf": 0.61}, "Sc": {"effective_coordination_number": 3.98, "oxygen_bond_angstrom": 2.034, "share_of_its_oxygens_on_Si": 0.44, "share_of_its_oxygens_on_Hf": 0.67}}, "Si_O_Si_bridges": 45, "oxygens_on_one_Si": 6, "O_O_bonds": 0}, "structure_from_the_learned_potentials": {"cell_angstrom": [10.5, 10.5, 28.0], "elements": "O O O O O Si Si O O O O O O O Si O O Si O O O Si Si Si Si O O Si O O O Si O Si O O O O O O O Si O O O Si O Si O O Si Si O O Si O Si O O Si Si O O O Si O Si O O Si O Si Hf Hf Hf Hf Hf O O O O Hf O O Hf O Hf Hf Hf O O O O Hf O Hf O O O O O O O O O O O O O O O Hf Hf O Hf O Hf O O O Hf O Hf O O O O Hf O Hf O Hf Hf Hf O O O O O O O O O Hf Li Sc Li O Li O Li O Sc O O Li O Li", "tags": "11101111001111100001111010001011000001101101100001000001001011000110000121212121212221212211122211122221221121121221221211112211111121221221221111111111111111", "positions_angstrom": [[3.269, 8.825, 13.091], [2.618, 9.274, 10.756], [2.2, 4.645, 10.197], [6.349, 4.383, 5.922], [6.989, 9.018, 9.433], [3.08, 8.012, 11.714], [1.804, 5.119, 11.726], [4.548, 7.4, 11.283], [3.03, 7.819, 6.274], [0.044, 4.913, 8.653], [10.434, 0.24, 10.191], [5.568, 0.134, 11.457], [8.358, 10.126, 11.677], [6.053, 5.199, 11.655], [3.606, 10.266, 13.795], [4.617, 9.996, 6.443], [5.6, 1.878, 5.928], [1.66, 4.864, 8.709], [2.139, 3.711, 7.677], [0.235, 4.524, 11.903], [7.191, 7.708, 11.644], [6.536, 4.075, 12.755], [2.562, 9.734, 9.213], [7.954, 4.515, 6.186], [5.988, 6.678, 11.073], [3.749, 8.804, 8.623], [10.024, 2.492, 7.608], [2.183, 3.877, 6.056], [4.435, 2.342, 10.429], [4.959, 3.397, 8.002], [0.261, 10.065, 12.838], [9.483, 3.474, 11.668], [3.728, 3.622, 5.626], [8.817, 10.15, 6.322], [9.662, 0.844, 5.591], [1.021, 2.878, 5.46], [1.15, 9.013, 8.621], [5.894, 2.574, 12.509], [6.321, 6.528, 9.485], [2.187, 6.271, 8.114], [8.167, 3.942, 12.508], [4.884, 1.521, 11.792], [5.723, 0.973, 8.401], [9.393, 8.412, 10.01], [2.441, 10.406, 14.931], [6.803, 7.678, 8.473], [1.872, 5.429, 5.647], [10.202, 9.527, 9.105], [5.679, 7.827, 7.304], [3.582, 1.138, 12.786], [5.149, 3.364, 6.374], [10.038, 2.383, 5.98], [9.385, 9.998, 7.824], [8.171, 4.303, 7.802], [5.798, 0.552, 6.819], [3.126, 0.796, 8.846], [9.48, 3.697, 8.55], [8.848, 3.365, 5.44], [9.847, 1.941, 12.137], [4.233, 8.568, 7.109], [8.002, 8.821, 10.761], [9.127, 3.3, 10.073], [7.244, 10.468, 6.439], [8.555, 5.945, 5.67], [9.135, 7.288, 6.389], [2.777, 4.457, 12.793], [4.448, 1.968, 8.878], [8.223, 7.359, 7.748], [0.26, 7.228, 6.567], [1.817, 6.752, 6.602], [8.934, 8.699, 5.588], [9.9, 0.352, 11.756], [1.015, 1.432, 22.124], [5.286, 4.926, 18.383], [3.609, 3.182, 21.039], [0.064, 8.419, 18.392], [8.858, 6.682, 21.015], [3.786, 3.344, 18.848], [2.493, 4.93, 20.743], [3.947, 8.515, 16.931], [7.738, 4.932, 20.731], [2.653, 3.116, 17.011], [4.98, 3.186, 22.512], [7.422, 10.176, 22.549], [6.274, 1.43, 22.135], [6.467, 10.15, 18.51], [3.61, 6.683, 21.036], [7.871, 3.2, 17.287], [8.856, 10.181, 21.015], [2.166, 3.179, 22.56], [9.168, 4.932, 16.841], [1.585, 4.935, 16.97], [1.99, 6.785, 11.744], [6.275, 4.931, 22.132], [10.224, 3.181, 22.491], [1.019, 4.929, 22.126], [1.113, 3.226, 18.648], [9.189, 1.594, 17.005], [1.342, 8.555, 16.581], [5.019, 1.438, 20.553], [5.02, 8.432, 20.552], [7.423, 6.682, 22.546], [2.165, 6.682, 22.552], [3.79, 6.535, 18.806], [7.739, 8.431, 20.728], [10.266, 1.435, 20.534], [5.946, 4.561, 14.15], [9.075, 3.265, 18.91], [10.267, 8.436, 20.536], [6.382, 3.126, 18.676], [1.205, 10.143, 18.624], [6.276, 8.429, 22.13], [7.848, 6.667, 17.301], [7.423, 3.183, 22.548], [1.018, 8.433, 22.123], [6.38, 6.723, 18.707], [3.608, 10.185, 21.035], [4.979, 10.185, 22.507], [9.138, 10.157, 15.239], [2.164, 10.182, 22.556], [2.649, 10.224, 17.163], [1.131, 6.718, 18.542], [5.371, 1.345, 18.434], [3.914, 10.18, 18.9], [10.225, 6.683, 22.49], [4.979, 6.683, 22.512], [4.029, 1.356, 16.956], [5.326, 8.473, 18.414], [6.723, 1.467, 16.708], [2.667, 6.751, 16.867], [3.065, 3.138, 15.092], [10.477, 4.948, 18.336], [8.856, 3.182, 21.016], [0.086, 1.461, 18.426], [2.491, 1.434, 20.741], [10.267, 4.93, 20.538], [9.167, 8.251, 16.974], [2.494, 8.435, 20.742], [5.017, 4.936, 20.553], [9.16, 10.178, 18.768], [10.223, 10.187, 22.489], [7.738, 1.431, 20.737], [9.088, 6.612, 18.914], [8.096, 10.21, 16.964], [5.265, 1.35, 15.455], [3.948, 4.842, 14.575], [6.509, 10.134, 13.003], [5.099, 10.2, 14.413], [2.455, 2.657, 13.449], [1.456, 1.419, 16.881], [2.537, 4.988, 18.953], [6.743, 4.936, 16.931], [0.403, 9.652, 14.769], [3.148, 6.598, 15.0], [6.661, 8.339, 16.694], [5.183, 8.546, 15.435], [4.084, 4.914, 16.773], [5.441, 9.985, 9.795]]}, "structure_after_r2SCAN": {"cell_angstrom": [10.5, 10.5, 28.0], "elements": "O O O O O Si Si O O O O O O O Si O O Si O O O Si Si Si Si O O Si O O O Si O Si O O O O O O O Si O O O Si O Si O O Si Si O O Si O Si O O Si Si O O O Si O Si O O Si O Si Hf Hf Hf Hf Hf O O O O Hf O O Hf O Hf Hf Hf O O O O Hf O Hf O O O O O O O O O O O O O O O Hf Hf O Hf O Hf O O O Hf O Hf O O O O Hf O Hf O Hf Hf Hf O O O O O O O O O Hf Li Sc Li O Li O Li O Sc O O Li O Li", "tags": "11101111001111100001111010001011000001101101100001000001001011000110000121212121212221212211122211122221221121121221221211112211111121221221221111111111111111", "positions_angstrom": [[3.369, 8.901, 13.064], [2.636, 9.274, 10.751], [2.226, 4.66, 10.182], [6.349, 4.383, 5.922], [6.999, 9.019, 9.429], [3.112, 8.034, 11.735], [1.857, 5.138, 11.72], [4.566, 7.392, 11.287], [3.03, 7.819, 6.274], [0.044, 4.913, 8.653], [10.437, 0.243, 10.176], [5.675, 0.207, 11.416], [8.404, 10.105, 11.693], [6.106, 5.19, 11.606], [3.698, 10.358, 13.738], [4.617, 9.996, 6.443], [5.6, 1.878, 5.928], [1.66, 4.864, 8.709], [2.139, 3.711, 7.677], [0.3, 4.505, 11.89], [7.213, 7.69, 11.617], [6.621, 4.11, 12.73], [2.562, 9.737, 9.219], [7.954, 4.515, 6.186], [6.001, 6.674, 11.057], [3.749, 8.804, 8.623], [10.024, 2.492, 7.608], [2.183, 3.877, 6.056], [4.484, 2.388, 10.41], [4.959, 3.397, 8.002], [0.362, 10.015, 12.778], [9.55, 3.458, 11.664], [3.728, 3.622, 5.626], [8.817, 10.15, 6.322], [9.662, 0.844, 5.591], [1.021, 2.878, 5.46], [1.15, 9.013, 8.621], [5.968, 2.617, 12.5], [6.308, 6.526, 9.463], [2.187, 6.271, 8.114], [8.245, 3.964, 12.49], [4.962, 1.577, 11.763], [5.723, 0.973, 8.401], [9.399, 8.404, 9.998], [2.54, 10.555, 14.855], [6.803, 7.678, 8.473], [1.872, 5.429, 5.647], [10.202, 9.527, 9.105], [5.679, 7.827, 7.304], [3.641, 1.201, 12.704], [5.149, 3.364, 6.374], [10.038, 2.383, 5.98], [9.385, 9.998, 7.824], [8.171, 4.303, 7.802], [5.798, 0.552, 6.819], [3.131, 0.807, 8.852], [9.48, 3.697, 8.55], [8.848, 3.365, 5.44], [9.886, 1.922, 12.135], [4.233, 8.568, 7.109], [8.016, 8.82, 10.761], [9.165, 3.282, 10.072], [7.244, 10.468, 6.439], [8.555, 5.945, 5.67], [9.135, 7.288, 6.389], [2.868, 4.5, 12.753], [4.454, 1.972, 8.88], [8.223, 7.359, 7.748], [0.26, 7.228, 6.567], [1.817, 6.752, 6.602], [8.934, 8.699, 5.588], [9.953, 0.333, 11.764], [1.275, 1.628, 22.018], [5.519, 5.132, 18.276], [3.87, 3.378, 20.933], [0.276, 8.6, 18.286], [9.118, 6.878, 20.91], [4.035, 3.536, 18.736], [2.753, 5.127, 20.637], [4.146, 8.685, 16.814], [7.998, 5.129, 20.625], [2.856, 3.286, 16.956], [5.24, 3.382, 22.406], [7.682, 10.373, 22.443], [6.534, 1.627, 22.029], [6.692, 10.343, 18.411], [3.87, 6.88, 20.93], [8.088, 3.396, 17.176], [9.116, 10.378, 20.909], [2.427, 3.376, 22.454], [9.38, 5.128, 16.739], [1.767, 5.094, 16.821], [2.014, 6.812, 11.746], [6.535, 5.128, 22.026], [10.485, 3.378, 22.385], [1.279, 5.126, 22.02], [1.349, 3.414, 18.559], [9.388, 1.77, 16.912], [1.522, 8.743, 16.49], [5.28, 1.634, 20.447], [5.28, 8.628, 20.446], [7.684, 6.878, 22.44], [2.425, 6.879, 22.446], [4.041, 6.746, 18.706], [7.999, 8.628, 20.622], [10.527, 1.632, 20.428], [6.08, 4.648, 14.116], [9.315, 3.459, 18.79], [10.528, 8.632, 20.43], [6.616, 3.322, 18.558], [1.43, 10.321, 18.538], [6.536, 8.626, 22.024], [8.072, 6.867, 17.193], [7.683, 3.379, 22.442], [1.279, 8.629, 22.017], [6.625, 6.925, 18.604], [3.868, 10.381, 20.929], [5.239, 10.381, 22.401], [9.23, 10.366, 15.088], [2.424, 10.379, 22.45], [2.848, 10.402, 17.079], [1.378, 6.9, 18.413], [5.593, 1.538, 18.325], [4.148, 10.357, 18.791], [10.486, 6.879, 22.384], [5.239, 6.88, 22.406], [4.226, 1.524, 16.872], [5.537, 8.658, 18.306], [6.914, 1.655, 16.587], [2.87, 6.921, 16.763], [3.316, 3.251, 15.041], [10.709, 5.133, 18.219], [9.116, 3.379, 20.91], [0.295, 1.647, 18.327], [2.752, 1.631, 20.635], [10.527, 5.127, 20.432], [9.398, 8.459, 16.826], [2.754, 8.632, 20.636], [5.278, 5.133, 20.447], [9.391, 10.359, 18.661], [10.483, 10.384, 22.383], [7.998, 1.628, 20.631], [9.34, 6.831, 18.79], [8.28, 10.413, 16.883], [5.41, 1.544, 15.36], [4.083, 4.987, 14.517], [6.661, 10.321, 12.996], [5.204, 10.348, 14.332], [2.61, 2.736, 13.465], [1.658, 1.604, 16.799], [2.771, 5.195, 18.862], [6.952, 5.143, 16.822], [0.489, 9.752, 14.771], [3.249, 6.744, 14.87], [6.87, 8.542, 16.59], [5.393, 8.731, 15.369], [4.274, 5.144, 16.677], [5.453, 9.991, 9.806]]}, "run_times": ["melt and quench of 2 cells with the learned potential PET-MAD, 64 runs (158 atoms): 2,094 to 6,253 s each on 4 vCPUs (AMD EPYC, Intel Xeon).", "r²SCAN relaxation, 127 runs (158 atoms): 86 to 1,004 s each on 16 vCPUs (AMD EPYC, Intel Xeon).", "HSE06 single point, 4 runs (158 atoms): 359 to 595 s each on 16 vCPUs (AMD EPYC, Intel Xeon)."]}